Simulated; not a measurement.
{"formula": "MnP2S6", "space_group": "C2", "property": "dielectric response", "method": {"name": "r²SCAN+rVV10 finite displacements for the vibrations and the Born charges, by forces and Berry phases, and HSE06 perturbation theory for the electronic permittivity, at 0 K, in its magnetic order", "program": "dft", "known_error": "In our tests of this method on magnetic insulators in which HSE06 gave a value, most of them with a U, the electronic permittivity was typically 5% from the measured one (12 crystals, whose mean errors reached 10%), and the static one typically 7% (15, many measured at room temperature, whose mean errors reached 21%), but no tested crystal was made of layers or chains."}, "notes": ["Perturbation theory here doesn't take r²SCAN with spin, so the electronic permittivity is HSE06's, on the same structure.", "The indices and the reflectance, at normal incidence, hold well below the gap and above the vibrations, and the polarisability is by Clausius and Mossotti's relation. A single permittivity is a mean over directions, and the single index and the reflectance follow from the mean electronic permittivity. The principal indices are listed lowest first, and the birefringence is their spread.", "Tensors have x along a and y in the plane of a and b, and a Born tensor is that of the atom at its site's listed position, with a row for each direction of the field. An element's sites are numbered in the structure's order.", "The listed frequencies are harmonic, at Γ and transverse, with each degenerate set given once. Stability away from Γ wasn't calculated.", "The static permittivity is for a cell that keeps its shape, so it leaves out any part from a piezoelectric strain.", "The remaining notes are on the crystal's structure and ground state.", "Without a U, the gap in r²SCAN+rVV10 of a compound with moments on an open d shell can be several times too narrow.", "r²SCAN+rVV10 can choose the wrong magnetic order, or give one to a crystal that really has none."], "caution": "Some of these results are doubtful; see the notes after them.", "values": {"static_permittivity": 10.6, "electronic_permittivity": 8.61, "ionic_permittivity": 2.01, "refractive_index": 2.93, "principal_refractive_indices": [2.301, 3.19, 3.219], "birefringence": 0.919, "reflectance_below_the_gap": 0.242, "electronic_polarisability_Å3_per_formula_unit": 32.2, "static_permittivity_tensor": [[13.0, 0, 0.01], [0, 13.3, 0], [0.01, 0, 5.52]], "electronic_permittivity_tensor": [[10.2, 0, -0.04], [0, 10.4, 0], [-0.04, 0, 5.29]], "born_charges_e": [{"site": "Mn", "mean": 2.07, "tensor": [[2.36, 0, -0.06], [0, 2.37, 0], [0.01, 0, 1.49]]}, {"site": "P", "mean": 2.15, "tensor": [[3.05, -1.9, -0.05], [1.86, 3.02, -0.06], [-0.06, 0.03, 0.39]]}, {"site": "S1", "mean": -1.07, "tensor": [[-0.68, 0.56, -0.5], [-0.2, -2.15, 0.63], [-0.16, 0.31, -0.39]]}, {"site": "S2", "mean": -1.03, "tensor": [[-1.95, -0.91, 0.81], [-0.17, -0.86, -0.09], [0.36, 0.02, -0.27]]}, {"site": "S3", "mean": -1.09, "tensor": [[-1.6, -0.32, -0.22], [-1.07, -1.19, -0.77], [-0.14, -0.34, -0.47]]}], "infrared_active_frequencies_cm-1": [108, 110, 145, 159, 161, 165, 189, 207, 208, 225, 226, 257, 276, 276, 294, 295, 351, 379, 435, 550, 552, 570, 575, 590], "permittivity_that_each_adds": [0.04, 0.05, 0.0, 0.09, 0.06, 0.07, 0.0, 0.1, 0.12, 0.0, 0.0, 0.0, 0.0, 0.01, 0.45, 0.42, 0.07, 0.0, 0.0, 0.08, 0.08, 0.18, 0.18, 0.0], "other_optical_frequencies_cm-1": [], "highest_polar_longitudinal_frequency_cm-1": 593}, "structure": {"cell": {"a": 5.838, "b": 10.119, "c": 6.648, "beta": 106.48}, "sites": [["Mn", "2a", 0, 0, 0], ["P", "4c", 0.0549, 0.6671, 0.1684], ["S", "4c", 0.2249, 0.8428, 0.247], ["S", "4c", 0.231, 0.0057, 0.7564], ["S", "4c", 0.2418, 0.1523, 0.2439]], "relaxed_in": "r²SCAN+rVV10", "starting_structure": "a calculated one from the Alexandria database"}, "ground_state": {"method": "r²SCAN+rVV10", "program": "dft", "energy_above_hull_meV_per_atom": 40, "magnetic_order": "antiferromagnetic", "kind_of_order_is_decided_in_this_method": false}, "notes_on_the_results": {"notes": ["Light that passes straight through the layers has indices of 3.190 and 3.219, which differ by 0.030.", "For a field straight across the layers the static permittivity is 5.52. Of the 2.01 that the ions add to the mean permittivity, 0.45 comes from the vibration at 294 cm⁻¹ (kinetic energy 62% S and 37% Mn), 0.42 from that at 295 cm⁻¹ (65% S and 34% Mn) and 0.18 from that at 570 cm⁻¹ (59% P and 41% S). The lowest vibration that adds 0.1 or more is at 207 cm⁻¹ (78% S and 16% P), and adds 0.10. The polar vibrations' mean frequency, weighted by what each adds and taken over inverse squares, is 271 cm⁻¹. That leaves out those under 159 cm⁻¹, which together add only 0.09.", "The lowest optical vibration's kinetic energy is 93% S, and the highest one's 88% P and 12% S.", "Where the gap without exact exchange is narrow or closed, as it is here, HSE06's electronic permittivity can be far off.", "A comparison in PBEsol, with a U of 3.9 eV on Mn, without dispersion forces, on the crystal relaxed again, gave no result. In PBEsol+U the least direct gap is only 0.27 eV, under our limit of 0.3 eV, below which the response to a field may not be converged. That relaxation, and any run in PBEsol with phonons or Berry phases, count in this record's times, but not in its values.", "The remaining notes are on the crystal's structure and ground state.", "The magnetic order is undecided, since the lowest states are too close to rank with confidence.", "The gap depends on the order: in r²SCAN+rVV10 and on the same k-points, another state, with a net moment of 3.0 μB per formula unit, has a gap that is 0.14 eV narrower."]}, "run_times": {"this_property": ["r²SCAN+rVV10 finite-difference Γ-point phonons with their ground state (18 atoms, 54 k-points, spin-polarised): 6.4 min on 16 vCPUs (Intel Xeon).", "r²SCAN+rVV10 single point with Berry-phase polarisation, 28 runs (18 atoms, 147 k-points, spin-polarised): 20 s to 1.8 min each on 16 vCPUs, summing to 24 min.", "HSE06 single point (18 atoms, 30 k-points, spin-polarised): 29 s on 16 vCPUs (AMD EPYC).", "HSE06 DFPT permittivity and Born charges with their ground state (18 atoms, 30 k-points, further k-points of its own for the field's response, spin-polarised): 9.5 min on 32 vCPUs (Intel Xeon).", "PBEsol+U single point, 12 runs (18 atoms, spin-polarised): from 9 s (16 k-points, light settings) to 23 s (30 k-points) on 4 vCPUs (AMD EPYC), summing to 3.0 min.", "PBEsol+U single point (18 atoms, 128 k-points, spin-polarised): 15 s on 16 vCPUs (AMD EPYC).", "PBEsol+U search for the lowest filling of the orbitals, 2 runs (18 atoms, 9 k-points, spin-polarised, light settings): 7 to 20 s each on 4 vCPUs (AMD EPYC).", "PBEsol+U relaxation, 2 runs (18 atoms, spin-polarised): 23 s (120 k-points, 2 steps) and 26 s (50 k-points, 11 steps) on 16 vCPUs (AMD EPYC).", "PBEsol+U single point with band energies, 3 runs (18 atoms, 120 k-points, spin-polarised): from 21 s (bands at 34 k-points) to 34 s (bands at 122 k-points) on 16 vCPUs (AMD EPYC), summing to 79 s.", "Together these used 14 vCPU-hours."]}}